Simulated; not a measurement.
{"formula": "TaOBrCl2", "space_group": "C2/m", "property": "band gap", "method": {"name": "HSE06, without phonons or spin–orbit coupling, but for the values that name the coupling", "program": "dft", "known_error": "In our tests on 25 oxides of early transition metals to which it gave 2 to 4 eV, HSE06 missed the measured gap, mostly an edge of absorption, by 0.4 eV on average, and was usually too wide."}, "notes": ["The change that spin–orbit coupling makes to the gap is from HSE06 made self-consistent with it.", "Coordinates of k are in the reciprocal axes of the conventional cell."], "values": {"band_gap_eV": 3.75, "gap_type": "indirect", "valence_top_at": "zone-boundary point k = (1, 0, 0)", "conduction_bottom_at": "Γ", "least_direct_gap_eV": 3.83, "least_direct_gap_at": "Γ", "band_gap_with_spin_orbit_eV": 3.66, "least_direct_gap_with_spin_orbit_eV": 3.73}, "structure": {"cell": {"a": 12.675, "b": 3.799, "c": 10.982, "beta": 116.68}, "sites": [["Ta", "4i", 0.1173, 0, 0.1906], ["O", "4i", 0.3974, 0, 0.8299], ["Br", "4i", 0.0976, 0, 0.4004], ["Cl", "4i", 0.106, 0, 0.9529], ["Cl", "4i", 0.3176, 0, 0.2779]], "relaxed_in": "r²SCAN+rVV10", "starting_structure": "a calculated one from the Open Quantum Materials Database"}, "ground_state": {"method": "r²SCAN+rVV10", "program": "dft", "energy_above_hull_meV_per_atom": 0, "band_gap_eV": 3.04, "band_gap_with_spin_orbit_eV": 2.96, "magnetic_order": "none"}, "run_times": {"this_property": ["HSE06 single point with band energies (10 atoms, 30 k-points, bands at 5 k-points): 11 s on 16 vCPUs (Intel Xeon).", "HSE06 single point (10 atoms, 24 k-points): 16 s on 16 vCPUs (Intel Xeon).", "HSE06+SOC single point (10 atoms, 24 k-points): 92 s on 16 vCPUs (Intel Xeon).", "Together these used 32 vCPU-minutes."]}}